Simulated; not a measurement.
{"formula": "KCaVBr6", "space_group": "C2/c", "property": "effective masses", "method": {"name": "r²SCAN+U+rVV10 without spin–orbit coupling or phonons, as the bare bands' conductivity masses, averaged over each edge's carriers at 300 K", "program": "The DFT code and BoltzTraP2 26.3.1"}, "notes": ["A carrier's mass is the harmonic mean over directions.", "The distance to the next band is the least at one k-point, among the states within 0.1 eV of the edge.", "A density-of-states mass is that of one band with both spins which would hold as many carriers.", "The moments are held in their order, which a real crystal may have lost at 300 K. Another order, even of nearly the same energy, can halve or double a heavy mass.", "Values are capped at 50 mₑ. A heavier mass is only rough, and the interpolation's noise can make it far too light.", "These masses can depend strongly on the U, and with the same U two codes differed by a quarter in one of our tests. Real carriers in such a crystal may hop as small polarons, which are left out.", "Coordinates of k are in the reciprocal axes of the conventional cell.", "The remaining notes are on the crystal's structure and ground state.", "The crystal's structure is within 0.1 Å of space group P-31c.", "In our tests on five chlorides and bromides, the gap in r²SCAN with a U was up to 1.5 eV too narrow.", "r²SCAN+U+rVV10 can choose the wrong magnetic order, or give one to a crystal that really has none.", "With a U, an order of the d orbitals can distort a crystal far more than it really does."], "caution": "Some of these results are doubtful; see the notes after them.", "structure": {"cell": {"a": 7.054, "b": 12.35, "c": 13.496, "beta": 90.08}, "sites": [["K", "4a", 0, 0, 0], ["Ca", "4e", 0, 0.3354, 0.25], ["V", "4e", 0, 0.6676, 0.25], ["Br", "8f", 0.1276, 0.4825, 0.8636], ["Br", "8f", 0.1583, 0.192, 0.8625], ["Br", "8f", 0.2064, 0.1759, 0.3614]], "relaxed_in": "r²SCAN+U+rVV10 (U = 1 eV on V)", "starting_structure": "a calculated one from the Alexandria database"}, "values": {"electron_mass_mₑ": 11, "electron_masses_by_direction_mₑ": {"at 2° from a": 5.8, "along b": 12, "at 2° from the normal to the ab plane": "over 50"}, "electron_density_of_states_mass_mₑ": 6.5, "effective_density_of_conduction_states_at_300_K_per_cm3": 4.2e+20, "conduction_bottom_at": "zone-boundary point k = (0, 1, 0)", "distance_to_the_next_conduction_band_of_its_spin_eV": 0.0, "distance_to_the_conduction_bottom_of_the_other_spin_eV": 1.24, "hole_mass_mₑ": 6.3, "hole_masses_by_direction_mₑ": {"along c": 4.2, "along b": 6.9, "along a": 11}, "hole_density_of_states_mass_mₑ": 6.3, "effective_density_of_valence_states_at_300_K_per_cm3": 3.9e+20, "valence_top_at": "near k = (0.07, 1, −0.4)", "distance_to_the_next_valence_band_of_its_spin_eV": 0.0, "distance_to_the_valence_top_of_the_other_spin_eV": 0.45}, "ground_state": {"method": "r²SCAN+U+rVV10", "program": "dft", "energy_above_hull_meV_per_atom": 39, "magnetic_order": "ferromagnetic", "kind_of_order_is_decided_in_this_method": false}, "notes_on_the_results": {"notes": ["The conduction band comes within 0.02 eV of its bottom at a point near k = (0.07, 1, −0.4) too.", "Electrons, whose edge lies at the zone-boundary point k = (0, 1, 0): 5.78 mₑ at 2° from a, 11.9 along b and 64 at 2° from the normal to the ab plane, with a harmonic mean of 11.0. Their band comes within 0.02 eV of that edge at a point near k = (0.07, 1, −0.4), where the gap counts as direct. Their density-of-states mass, that of one band with both spins which would hold as many carriers as all their valleys do, is 6.51 mₑ. Two bands of one spin meet at the edge, to within 5 meV. The other spin's edge lies about 1.24 eV higher.", "HSE06 puts the conduction bottom at Γ, so the electrons' masses may differ from these.", "HSE06 puts the valence top near k = (0.33, 1, 0), so the holes' masses may differ from these.", "The gap of these bands, 1.44 eV, is well under HSE06's, 2.68, but HSE06 can overstate the gaps of such compounds, so either may be the nearer.", "The remaining notes are on the crystal's structure and ground state.", "The crystal's relaxation began in space group P-31c with 18 atoms in the primitive cell, and didn't keep that symmetry.", "The magnetic order is undecided, since the lowest states are too close to rank with confidence. The spins lie 7.1 Å or more apart and hardly couple, so they would be paramagnetic at all but the lowest temperatures.", "The gap depends on the order: in r²SCAN+U+rVV10 and on the same k-points, another state, with opposed spins and no net moment, has a gap that is 0.07 eV wider."], "on_the_method": {"known_error": "We have no test on magnets or on bands as narrow as its electrons' and holes', whose masses depend strongly on the functional and the U, and whose real carriers often hop as small polarons."}}, "run_times": {"this_property": ["r²SCAN+U+rVV10 single point with band energies, 6 runs (18 atoms, 75 k-points, spin-polarised): from 16 s (bands at 34 k-points) to 76 s (bands at 235 k-points) on 16 vCPUs, summing to 4.2 min.", "BoltzTraP2, band interpolation and Boltzmann transport (18 atoms, 9 bands, 451 irreducible k-points): 4 s on 4 vCPUs (AMD EPYC).", "Together these used 68 vCPU-minutes."]}}